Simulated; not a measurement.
{"formula": "K3Ir2H9", "space_group": "P6_3/mmc", "property": "orbital make-up of the electronic states", "method": {"name": "r²SCAN, with Löwdin's projections of the states", "program": "our DFT code", "known_error": "In our tests on 61 crystals, our DFT code and VASP agreed within 0.05 eV on a centre and 1 point on a share nine times in ten, but another choice of orbitals often changes a share by 10 to 60% of itself, and typically moves a centre by 0.1 eV, or by 0.3 for an early metal's d and 0.7 for a metal's p."}, "notes": ["Our DFT code projects the states on free atoms' orbitals, made orthogonal by Löwdin's method, and our own script averages over energy, so counts and shares are approximate.", "A shell's centre is the mean energy of the middle 80% of its filled states, over all its element's atoms, and its marks are the means around their 10% and 90% points. Its count includes its share of the bonds, so a formally empty shell has one too.", "Energies are from the valence-band top, and states are counted down to −12 eV, or −17 for K 3p. A shell may have gaps between its marks, so its centre is a mean and needn't be a level. Weight in a distant band can pull a mark far out, and the centre too.", "The shares of the highest filled and the lowest empty state are means over any states that are degenerate with them. Those within 0.3 eV can differ, since a flatter band nearby can outweigh that state.", "The rest of the states lies in shells that aren't named, such as most elements' outer s, or in no orbital, as between the atoms. Most metals' empty p shells aren't projected on, so their neighbours' counts and shares take in part of that weight.", "These states are calculated without spin–orbit coupling, which would split Ir 5d.", "The remaining notes are on the crystal's structure and ground state.", "The gap in r²SCAN is typically 20 to 30% too narrow, by our tests.", "With spin–orbit coupling a gap in r²SCAN is usually too narrow, so it needn't be nearer the real one than the gap without."], "structure": {"cell": {"a": 5.681, "c": 14.492}, "sites": [["K", "2b", 0, 0, 0.25], ["K", "4f", "1/3", "2/3", 0.084], ["Ir", "4f", "1/3", "2/3", 0.6632], ["H", "6h", 0.5281, 0.0562, 0.25], ["H", "12k", 0.2094, 0.4188, 0.5908]], "relaxed_in": "r²SCAN", "starting_structure": "a calculated one from the Alexandria database"}, "values": {"filled_shells": {"K 3p": {"electrons_per_atom": 6.0, "centre_eV": -12.97, "lower_mark_eV": -13.1, "upper_mark_eV": -12.9}, "Ir 5d": {"electrons_per_atom": 8.1, "centre_eV": -1.75, "lower_mark_eV": -5.3, "upper_mark_eV": -0.1}, "H 1s": {"electrons_per_atom": 1.2, "centre_eV": -3.2, "lower_mark_eV": -6.0, "upper_mark_eV": -1.7}}, "shares_within_0.3_eV_of_the_valence_band_top_percent": {"Ir 5d": 95, "H 1s": 1, "the rest": 4}, "shares_within_0.3_eV_of_the_conduction_band_bottom_percent": {"Ir 5d": 40, "H 1s": 31, "the rest": 29}, "shares_of_the_highest_filled_state_percent": {"Ir 5d": 92, "H 1s": 1, "the rest": 7}, "shares_of_the_lowest_empty_state_percent": {"Ir 5d": 42, "H 1s": 26, "the rest": 33}}, "ground_state": {"method": "r²SCAN", "program": "our DFT code", "energy_above_hull_meV_per_atom": 0, "magnetic_order": "none"}, "notes_on_the_results": {"notes": ["The highest energy at which K 3p holds most of the states is −12.83 eV, and the next band begins 5.50 eV above that."]}, "run_times": {"this_property": ["Our DFT code, r²SCAN single point with density of states (28 atoms, 75 k-points, 484-point k-mesh for the density of states): 26 s on 16 vCPUs (Intel Xeon)."]}}